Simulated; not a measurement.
{"formula": "RbBeMnS3", "space_group": "Cmcm", "property": "band gap", "method": {"name": "HSE06, without phonons or spin–orbit coupling", "program": "dft", "known_error": "In our tests on 44 magnetic insulators of 3d metals, HSE06 missed the measured gap, mostly an edge of absorption, by 0.7 eV on average, and was usually too wide."}, "notes": ["Whether the gap is direct is judged in the zone of the magnetic cell, which is twice as large as the crystal's primitive cell and folds its bands.", "HSE06 can hold up moments and open a false gap in a compound that is really a metal, as many with one d electron or a mixed valence are.", "The remaining notes are on the crystal's structure and ground state.", "r²SCAN can choose the wrong magnetic order, or give one to a crystal that really has none."], "values": {"band_gap_eV": 1.18, "gap_type": "indirect, but nearly direct", "least_direct_gap_eV": 1.2}, "structure": {"cell": {"a": 3.518, "b": 14.516, "c": 10.035}, "sites": [["Rb", "4c", 0, 0.2558, 0.25], ["Be", "4c", 0, 0.5235, 0.25], ["Mn", "4a", 0, 0, 0], ["S", "4c", 0, 0.9428, 0.25], ["S", "8f", 0, 0.3989, 0.5686]], "relaxed_in": "r²SCAN", "starting_structure": "a calculated one from the Open Quantum Materials Database"}, "ground_state": {"method": "r²SCAN", "program": "dft", "energy_above_hull_meV_per_atom": 23, "band_gap_eV": 0.42, "magnetic_order": "antiferromagnetic"}, "run_times": {"this_property": ["HSE06 single point with band energies (24 atoms, 12 k-points, bands at 8 k-points, spin-polarised): 26 s on 16 vCPUs (AMD EPYC)."]}}